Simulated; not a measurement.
{"formula": "YTaFe", "space_group": "P4/nmm", "property": "relaxed structure and formation energy", "method": {"name": "r²SCAN", "program": "dft", "known_error": "On magnetic metals in our tests, it missed measured formation enthalpies by 0.08 eV per atom and volumes by 2% on average. Its competing phases and elements may have used any of our builds. Put on one zero, their energies agreed within 0.13 meV per atom in nine of ten, but about one magnetic run in fifty ended in another state."}, "notes": ["A learned potential took the relaxation's first steps, and DFT finished it. No distortion of lower symmetry was looked for, except any that an order of spins or orbitals brings, so the crystal may be unstable against one.", "The values with spin–orbit coupling rest on a further run, with no atom moved and the spins started along c. All the others leave it out.", "The hull is built from a list of measured and predicted phases of these elements, in the same method. Most of those were relaxed by a learned potential and then loosely by DFT, which in a few left the potential's cell as it was.", "In our tests the cohesive energies of 22 transition metals missed by 0.4 eV per atom on average, and a compound carries its elements' errors in proportion.", "The states at the Fermi level are averaged over about 0.1 eV.", "The formation energy is relative to hcp Y (ferromagnetic in r²SCAN, unlike the real metal; the moments lower that metal by about 40 meV per Y atom), bcc Ta and ferromagnetic bcc Fe.", "Our list of phases has no other structure of this formula, so none was compared.", "r²SCAN puts the magnetic metals Cr, Fe and Co too low in energy beside many of their compounds, so one that has been made can seem unstable, most of all where that element is among its competing phases. In our tests, the formation energies of CoSb, Co₂P, Zr₂Co, HfCo₂, FeGe, FeSi and Cr₃Si lay about 0.1 to 0.2 eV per atom above measured ones, but those of Pt's alloys with Cr or Fe (CrPt₃, FePt, FePt₃ and Fe₃Pt) lay about as far below.", "r²SCAN can give a metal moments that are too large, or that the real one lacks, and can choose the wrong order."], "values": {"formation_energy_eV_per_atom": 0.118, "energy_above_hull_meV_per_atom": 179, "cohesive_energy_eV_per_atom": 5.46, "band_gap_eV": 0.0, "states_at_fermi_level_per_eV_per_atom": 0.77, "unenhanced_sommerfeld_coefficient_mJ_per_K2_per_mol_of_atoms": 1.81, "density_g_per_cm3": 8.93, "volume_Å3_per_atom": 20.2, "magnetic_order": "antiferromagnetic", "kind_of_order_is_decided_in_this_method": true, "net_moment_μB_per_formula_unit": 0.0, "formation_energy_with_spin_orbit_eV_per_atom": 0.113, "band_gap_with_spin_orbit_eV": 0.0, "states_at_fermi_level_with_spin_orbit_per_eV_per_atom": 0.77, "dimensions_of_bonding": 3, "is_polar": false, "nearest_neighbours_Å": {"Ta–Fe": 2.51, "Y–Fe": 2.83}, "neighbours": {"Y": "6 Fe (1 at 2.83, 4 at 3.26 and 1 at 3.55 Å), 4 Ta at 3.18 Å and 4 Y at 3.55 Å", "Ta": "4 Fe at 2.51 Å, 4 Ta at 3.08 Å and 4 Y at 3.18 Å [distorted cuboctahedron]", "Fe": "4 Ta at 2.51 Å and 5 Y (1 at 2.83 and 4 at 3.26 Å)"}, "shortest_distances_of_other_pairs_Å": {"Fe–Fe": 3.95}, "lowest_mixture_of_other_formulas": [{"formula": "Ta7Fe6", "space_group": "R-3m", "share_of_atoms": 0.333, "formation_energy_eV_per_atom": -0.089, "structure_is_from": "the Materials Project"}, {"formula": "Ta6Fe7", "space_group": "R-3m", "share_of_atoms": 0.333, "formation_energy_eV_per_atom": -0.094, "structure_is_from": "the Materials Project"}, {"formula": "Y", "share_of_atoms": 0.333}], "energy_above_that_mixture_meV_per_atom": 179}, "structure": {"origin_choice": 2, "cell": {"a": 4.356, "c": 6.386}, "sites": [["Y", "2c", 0.25, 0.25, 0.3625], ["Ta", "2a", 0.75, 0.25, 0], ["Fe", "2c", 0.25, 0.25, 0.8059]], "relaxed_in": "r²SCAN", "before_relaxation": {"source": "a calculated one from the Alexandria database", "space_group": "P4/nmm", "origin_choice": 2, "cell": {"a": 4.331, "c": 6.443}, "sites": [["Y", "2c", 0.25, 0.25, 0.3631], ["Ta", "2a", 0.75, 0.25, 0], ["Fe", "2c", 0.25, 0.25, 0.8089]]}}, "run_times": {"relaxation_and_ground_state": ["The learned potential PET-OMat, first guess at the structure, which DFT may not use (6 atoms): 7 s on 4 vCPUs (AMD EPYC).", "r²SCAN single point, 16 runs: from 12 s (6 atoms, 72 k-points, spin-polarised) to 64 s (6 atoms, 720 k-points, spin-polarised) on 4 vCPUs (Intel Xeon), summing to 9.8 min.", "r²SCAN single point, 4 runs (12 atoms, spin-polarised, light settings): from 10 s (192 k-points) to 16 s (200 k-points) on 16 vCPUs, summing to 55 s.", "r²SCAN relaxation, 4 runs (spin-polarised): from 9 s (6 atoms, 288 k-points, 6 steps) to 21 s (6 atoms, 256 k-points, 7 steps) on 16 vCPUs, summing to 65 s.", "r²SCAN single point (6 atoms, 288 k-points, spin-polarised, light settings): 48 s on 4 vCPUs (Intel Xeon).", "r²SCAN single point with band energies (6 atoms, 720 k-points, bands at 186 k-points, spin-polarised): 25 s on 16 vCPUs (Intel Xeon).", "r²SCAN single point with density of states (6 atoms, 245 k-points, 1,960-point k-mesh for the density of states, spin-polarised): 11 s on 16 vCPUs (Intel Xeon).", "r²SCAN+SOC single point with density of states (6 atoms, 245 k-points, 1,960-point k-mesh for the density of states): 56 s on 16 vCPUs (Intel Xeon).", "Together these used 99 vCPU-minutes."]}}